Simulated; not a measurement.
{"formula": "HgCd4Te5", "space_group": "R3m", "property": "band gap", "method": {"name": "HSE06, without phonons or spin–orbit coupling, but for the values that name the coupling", "program": "dft", "known_error": "In our tests on 150 semiconductors to which it gave 1 to 4 eV, HSE06 missed the measured gap by 0.3 eV on average, and was up to about 1 eV too narrow in ionic ones."}, "notes": ["The change that spin–orbit coupling makes to the gap is from HSE06 made self-consistent with it.", "In our tests on 16 gaps under 4 eV, HSE06 with the coupling was 0.2 eV narrower than measured on average, and it can be 1 eV narrower in an ionic crystal.", "The remaining notes are on the crystal's structure and ground state.", "The ground state's two gaps alone don't show whether spin–orbit coupling has inverted the bands."], "values": {"band_gap_eV": 1.03, "gap_type": "direct", "valence_top_at": "Γ", "conduction_bottom_at": "Γ", "least_direct_gap_eV": 1.03, "band_gap_with_spin_orbit_eV": 0.73, "least_direct_gap_with_spin_orbit_eV": 0.73}, "measured": ["Measured on Cd4HgTe5 (alloy, F-43m): band gap 1.05 eV (300 K, optical transmission)."], "structure": {"cell": {"a": 4.61, "c": 56.435}, "sites": [["Hg", "3a", 0, 0, 0], ["Cd", "3a", 0, 0, 0.2], ["Cd", "3a", 0, 0, 0.3999], ["Cd", "3a", 0, 0, 0.5999], ["Cd", "3a", 0, 0, 0.8], ["Te", "3a", 0, 0, 0.0501], ["Te", "3a", 0, 0, 0.25], ["Te", "3a", 0, 0, 0.45], ["Te", "3a", 0, 0, 0.6499], ["Te", "3a", 0, 0, 0.85]], "relaxed_in": "r²SCAN+rVV10", "starting_structure": "a calculated one from the Alexandria database"}, "ground_state": {"method": "r²SCAN+rVV10", "program": "dft", "energy_above_hull_meV_per_atom": 2, "band_gap_eV": 0.62, "band_gap_with_spin_orbit_eV": 0.37, "magnetic_order": "none"}, "run_times": {"this_property": ["HSE06 single point, 2 runs (10 atoms): 16 s (25 k-points) and 19 s (49 k-points) on 16 vCPUs (AMD EPYC).", "HSE06+SOC single point (10 atoms, 49 k-points): 2.4 min on 32 vCPUs (Intel Xeon).", "Together these used 86 vCPU-minutes."]}}